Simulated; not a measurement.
{"formula": "CaAg2Au4Sn", "space_group": "R-3m", "property": "electric field gradients and quadrupole couplings", "method": {"name": "r²SCAN", "program": "dft", "known_error": "These runs use's own PAW data, which differ from the ground state's."}, "notes": ["The gradients are for atoms at rest. Vzz is the tensor's principal value of largest size. A coupling is the size of eQVzz/h, for the isotope's tabulated quadrupole moment Q (Stone, IAEA, INDC(NDS)-0833, 2021). A site's number counts its element's sites in the structure's order.", "Spin–orbit coupling is left out, which can move the gradients at and beside Au and Sn. In our tests it moved some heavy elements' by next to nothing, and Bi's in Bi₂Se₃ by over half."], "caution": "Some of these results are doubtful; see the notes after them.", "structure": {"cell": {"a": 4.836, "c": 23.284}, "sites": [["Ca", "3a", 0, 0, 0], ["Ag", "6c", 0, 0, 0.2564], ["Au", "6c", 0, 0, 0.1305], ["Au", "6c", 0, 0, 0.3796], ["Sn", "3b", 0, 0, 0.5]], "relaxed_in": "r²SCAN", "starting_structure": "a calculated one from the Alexandria database"}, "values": {"sites": {"Ca": {"Vzz_1e21_V_per_m2": 0.6, "asymmetry": 0.0, "isotope": "43Ca", "quadrupole_coupling_size_MHz": 0.591, "highest_NQR_line_MHz": 0.127}, "Ag": {"Vzz_1e21_V_per_m2": -1.3, "asymmetry": 0.0}, "Au1": {"Vzz_1e21_V_per_m2": 6.56, "asymmetry": 0.0, "Vzz_axis": "along c (along its bonds to Ag and Ca)", "isotope": "197Au", "quadrupole_coupling_size_MHz": 86.7, "highest_NQR_line_MHz": 43.4}, "Au2": {"Vzz_1e21_V_per_m2": -7.67, "asymmetry": 0.0, "Vzz_axis": "along c (along its bonds to Ag and Sn)", "isotope": "197Au", "quadrupole_coupling_size_MHz": 101, "highest_NQR_line_MHz": 50.7}, "Sn": {"Vzz_1e21_V_per_m2": -4.11, "asymmetry": 0.0}}}, "ground_state": {"method": "r²SCAN", "program": "dft", "energy_above_hull_meV_per_atom": 93, "magnetic_order": "none"}, "notes_on_the_results": {"notes": ["By Löwdin's projections in the DFT code, Au1's d orbitals hold 9.73 electrons, and dxy + dx²−y² − (dxz + dyz)/2 − dz² is −0.02, with z along the axis of Vzz; Au2's d orbitals hold 9.73 electrons, and dxy + dx²−y² − (dxz + dyz)/2 − dz² is +0.05, with z along the axis of Vzz. These counts move charge from anions to cations, so they compare only between sites with like neighbours, and to about 0.03 electron. A positive imbalance makes Vzz more positive, but uneven p orbitals, which aren't counted, often outweigh it.", "The gradient at Au1 and Au2 is less sure than the known error says. Those of linear gold(I) were 11 to 38% too small, and those of square-planar gold(III) up to 1.9 mm/s off, most of all where the measured one is near zero.", "At Ca, Ag and Sn, a coarser mesh of k-points may change the gradient by up to a quarter, or by 0.04 × 10²¹ V/m² where it is small."]}, "run_times": {"this_property": ["r²SCAN single point with electric field gradients (8 atoms, 2,916 k-points): 67 s on 4 vCPUs (Intel Xeon).", "r²SCAN single point with electric field gradients on a coarser k-mesh as a check (8 atoms, 1,323 k-points): 71 s on 4 vCPUs (Intel Xeon).", "r²SCAN single point (8 atoms, 700 k-points): 24 s on 4 vCPUs (AMD EPYC).", "Together these used 11 vCPU-minutes."]}}